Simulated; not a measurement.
{"formula": "La12In3Sn", "space_group": "P4/mmm", "property": "orbital make-up of the electronic states", "method": {"name": "r²SCAN, with Löwdin's projections of the states", "program": "our DFT code", "known_error": "In our tests on 61 crystals, our DFT code and VASP agreed within 0.05 eV on a centre and 1 point on a share nine times in ten, but another choice of orbitals often changes a share by 10 to 60% of itself, and typically moves a centre by 0.1 eV, or by 0.3 for an early metal's d and 0.7 for a metal's p."}, "notes": ["Our DFT code projects the states on free atoms' orbitals, made orthogonal by Löwdin's method, and our own script averages over energy, so counts and shares are approximate.", "A shell's centre is the mean energy of the middle 80% of its filled states, over all its element's atoms, and its marks are the means around their 10% and 90% points. Its count includes its share of the bonds, so a formally empty shell has one too.", "Energies are from the Fermi level, and states are counted down to −12 eV, or −17 for La 5d, In 5s, In 5p, Sn 5s and Sn 5p. A shell may have gaps between its marks, so its centre is a mean and needn't be a level. Weight in a distant band can pull a mark far out, and the centre too.", "Densities of states are of both spins, and are converged to about 5%, except beside narrow peaks and in dips. Those at the Fermi level are averaged over about 0.1 eV, so beside a steep edge they take in its tail.", "The rest of the states lies in shells that aren't named, such as most elements' outer s, or in no orbital, as between the atoms. Most metals' empty p shells aren't projected on, so their neighbours' counts and shares take in part of that weight.", "The d shell of La is wide enough to take in part of the neighbours' states, so its weight in the filled states and at the Fermi level can be too high.", "The f shell of La is empty in the free atom, so its count is mixed in from other states, and its weight in the filled states and at the Fermi level depends much on the projection.", "These states are calculated without spin–orbit coupling, which would split In 5p and Sn 5p."], "caution": "The crystal's structure or ground state is in some doubt; see the notes after the results.", "values": {"filled_shells": {"La 5d": {"electrons_per_atom": 2.3, "centre_eV": -1.09, "lower_mark_eV": -3.3, "upper_mark_eV": -0.2}, "La 4f": {"electrons_per_atom": 0.1, "centre_eV": -0.78, "lower_mark_eV": -2.2, "upper_mark_eV": -0.1}, "In 5s": {"electrons_per_atom": 1.2, "centre_eV": -5.15, "lower_mark_eV": -5.5, "upper_mark_eV": -4.5}, "In 5p": {"electrons_per_atom": 2.2, "centre_eV": -1.17, "lower_mark_eV": -2.0, "upper_mark_eV": -0.4}, "Sn 5s": {"electrons_per_atom": 1.3, "centre_eV": -7.11, "lower_mark_eV": -7.3, "upper_mark_eV": -6.7}, "Sn 5p": {"electrons_per_atom": 2.8, "centre_eV": -1.88, "lower_mark_eV": -2.5, "upper_mark_eV": -0.9}}, "states_at_the_fermi_level_per_eV_per_atom": 1.18, "mean_states_per_eV_per_atom_in_ranges_from_the_fermi_level": {"−1.5 to 0 eV": 1.2, "−0.3 to 0 eV": 1.12, "0 to 0.3 eV": 1.17, "0 to 1.5 eV": 1.39}, "shares_at_the_fermi_level_percent": {"La 5d": 76, "In 5p": 9, "La 4f": 8, "Sn 5p": 1, "the rest": 6}, "states_at_the_fermi_level_per_eV_per_atom_of_its_element": {"La 5d": 1.2, "La 4f": 0.12, "In 5s": 0.009, "In 5p": 0.55, "Sn 5s": 0.008, "Sn 5p": 0.18}}, "structure": {"cell": {"a": 5.07, "c": 20.31}, "sites": [["La", "1a", 0, 0, 0], ["La", "1b", 0, 0, 0.5], ["La", "2g", 0, 0, 0.2499], ["La", "4i", 0, 0.5, 0.1257], ["La", "4i", 0, 0.5, 0.3767], ["In", "1c", 0.5, 0.5, 0], ["In", "2h", 0.5, 0.5, 0.2506], ["Sn", "1d", 0.5, 0.5, 0.5]], "relaxed_in": "r²SCAN", "starting_structure": "a calculated one from the Alexandria database"}, "ground_state": {"method": "r²SCAN", "program": "our DFT code", "energy_above_hull_meV_per_atom": 3, "magnetic_order": "ferromagnetic", "kind_of_order_is_decided_in_this_method": false}, "notes_on_the_results": {"notes": ["Within 1.5 eV of the Fermi level the density of states, per eV and atom and averaged over about 0.1 eV, is highest (1.91) at +1.10 eV. Within 1.5 eV of the Fermi level it is lowest (0.90) at −0.45 eV.", "The remaining notes are on the crystal's structure and ground state.", "The magnetic order is undecided, since the lowest states are too close to rank with confidence. DFT often gives a metal weak moments that the real one lacks, so this one's may not be real."]}, "run_times": {"this_property": ["Our DFT code, r²SCAN single point with density of states, 2 runs (16 atoms, 676-point k-mesh for the density of states, spin-polarised): 2.3 min (147 k-points) and 3.1 min (363 k-points) on 16 vCPUs (AMD EPYC)."]}}